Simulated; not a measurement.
{"material": "A free film of polar orthorhombic (Pmn2₁) HfO2 with (011) faces, 5 layers of cations thick, at its crystal's own lattice, bare", "series": ["A free film of HfO2 with faces that come from the fluorite cube's {111}, 5 layers of cations thick, at its crystal's own lattice, bare. What changes is the phase and its face.", "A free film of HfO2, about 1.5 nm thick, at its crystal's own lattice, bare. What changes is the phase and its face.", "A free film of polar orthorhombic (Pmn2₁) HfO2 with (011) faces, at its crystal's own lattice, bare. What changes is the thickness.", "A free film of polar orthorhombic (Pmn2₁) HfO2 with (011) faces, 5 layers of cations thick, bare. What changes is the strain.", "A free film of polar orthorhombic (Pmn2₁) HfO2 with (011) faces, 5 layers of cations thick, at its crystal's own lattice. What changes is what cancels the polarisation's bound charge.", "A free film of polar orthorhombic (Pmn2₁) HfO2 with (011) faces, 5 layers of cations thick, at its crystal's own lattice, with both faces ended alike. What changes is the ending."], "method": "Plane-wave PAW DFT in VASP 6.6.1, with static nuclei and a 600 eV cutoff, on a neutral periodic film of Hf20O40 with 14 Å of vacuum and a dipole correction. It was cut from the crystal's r²SCAN+rVV10 structure (indexed on a cell of 3.406, 5.131 and 3.787 Å at 90.0°, 90.0° and 90.0°), with a face of 6.811 × 7.230 Å at 61.9°. Energies are on a 1×2 k-mesh that is shifted off Γ. Levels are on a 2×2 one with Γ, which can miss a band's edge, and so are HSE06's energies, as differences from r²SCAN+rVV10's. One-shot HSE06 is HSE06's energy and levels on r²SCAN+rVV10's orbitals, without self-consistency. There is no vibrational energy, substrate or electrode. The learned potential PET-MAD, with an electrostatic term of ours, relaxed 458 arrangements of a face on 1 cut between the layers of cations, with the inside held, and then 31 whole films. It also relaxed 3 starts made from the forms that like films take at another thickness or strain, in a smaller cell or in a like compound. With steps from PET-MAD, r²SCAN+rVV10 relaxed 5 structures, and this is the lowest. The others ended +0.00, +2.33, +2.33 and +2.33 eV from it. One that only DFT keeps may have little or no barrier against leaving its phase. No larger cell was searched, and no other phase unless this film or a like one fell into it. Every atom was free, with no symmetry. The other functionals' values are single points on that structure and on its crystal's. By our own marks, a film keeps its phase if at most a twentieth of its middle layers' bonds break, as few are new, and as vectors they lie within 0.35 Å of the crystal's on average. A bond that moves by over 1.2 Å counts as broken.", "known_errors": ["r²SCAN+rVV10's bare surface energies, as means over Wulff shapes, against 17 measured on oxides, nearly all by calorimetry on powders: 28% off on average (our mark is 25%), and 7 are too large in size; the changes between them are 79% off (mark 50%), and 37 of 49 go the right way. This missed our marks. The measurements disagree too: monoclinic ZrO2 has 3.45 J/m² by its heat of solution (Radha et al., 2009), and 1.93 by that of adsorbing water (Drazin and Castro, 2015).", "r²SCAN+rVV10's shifts of the outer atoms, against 18 from diffraction on TiO2, Al2O3, MgO and ZnO: 64% off on average (our mark is 40%), and 12 are too large in size; 16 of 18 have the right sign. This missed our marks.", "The crystals' ionisation energies in HSE06, one-shot or self-consistent, against 9 from photoemission on oxides and GaN: 7% off on average (our mark is 10%), and 3 are too large in size; the changes between them are 71% off (mark 50%), and 24 of 27 go the right way. This missed our marks.", "A search with twice the effort, from another seed, found a lower form, by over 0.02 J/m², in 0 of 40 bare films that keep their phase. The largest gain was 0.00 J/m², or 0% of their mean surface energy.", "The records give the forms so found, but a film with no such start may have missed as much.", "In PBEsol, Quantum ESPRESSO's energies for each area differ from VASP's by 1.1% on average, in 82 of our bare films.", "On average over the 348 of our bare HfO2 films that had both, one-shot HSE06 differs from self-consistent HSE06 by 0.3% in the energy for each area, +0.05 eV (+0.6%) in the ionisation energy and +0.13 eV (+2.5%) in the gap.", "Another code, our DFT code, with its own PAW files, puts the polar, antipolar and tetragonal crystals' r²SCAN+rVV10 energies over the monoclinic's within 2.1 meV per cation of VASP's, and within 3.5%."], "doubts": ["Some of these results are doubtful; see the notes after them."], "thickness_at_the_crystal's_density_nm": 1.52, "r²SCAN+rVV10_phase": "Of the 50 bonds that its middle has as cut, it has broken 8, and it has made 3 new. As vectors they lie 0.72 Å from the crystal's. The coordination there is 6.7. So it has left its phase, as it was cut. Of the compound's crystals that we calculated, each turned and strained to fit, the nearest to its middle is monoclinic (P2₁/c), with the atoms a root-mean-square 0.06 Å off, and the next is non-polar orthorhombic (Pbcn), at 0.39 Å.", "energies": {"about": "The film's energy over that of its crystal, for the area of its two faces, so it's their mean.", "excess_energy_J_per_m2": {"r²SCAN+rVV10": 1.212, "r²SCAN": 0.913, "PBEsol": 0.869, "LDA": 1.136, "one-shot HSE06": 0.732, "spread_as_percent_of_the_main_value": 40}, "the_compound's_usual_phase": "monoclinic (P2₁/c)", "the_film's_energy_over_that_phase's_crystal_meV_per_cation": {"r²SCAN+rVV10": 438.6, "r²SCAN": 372.7, "PBEsol": 350.7, "LDA": 409.1, "one-shot HSE06": 334.6}, "its_own_crystal's_part_of_that_meV_per_cation": {"r²SCAN+rVV10": 109.9, "r²SCAN": 125.0, "PBEsol": 115.1, "LDA": 101.0, "one-shot HSE06": 136.2}}, "r²SCAN+rVV10_stress": {"about": "The film's stress beyond its crystal's, as the mean of its two faces. It's positive where a face would shrink, and x is along the cell's first axis.", "excess_stress_N_per_m": {"xx": 6.6, "yy": -1.83, "xy": 2.06}}, "r²SCAN+rVV10_polarisation": {"the_crystal's_bound_charge_by_formal_charges": "1.33 e on each face of the cell (49 μC/cm²), positive on the top"}, "levels_eV": {"the_top's_vacuum_over_the_bottom's": {"r²SCAN+rVV10": 0.0, "r²SCAN": 0.0, "PBEsol": 0.0, "LDA": 0.0}, "about_the_edges": "Against the vacuum beside each face. The film's own edges are its last filled and first empty levels, wherever in the film they lie.", "the_film's_own_edges": {"r²SCAN+rVV10": {"top": {"ionisation_energy": 6.77, "electron_affinity": 2.52}, "bottom": {"ionisation_energy": 6.77, "electron_affinity": 2.52}, "gap": 4.25}, "one-shot HSE06": {"top": {"ionisation_energy": 7.53, "electron_affinity": 2.05}, "bottom": {"ionisation_energy": 7.52, "electron_affinity": 2.05}, "gap": 5.47}}}, "r²SCAN+rVV10_structure": {"about": "Coordinations are Hoppe's effective ones, with their weighted bond lengths. An anion's charge is Bader's, with its hydrogens'. A face's anions are those down to 1.2 Å under its outer layer of cations.", "space_group_within_0.05_A": "P-1", "its_cut_leaves_two_like_faces": false, "the_crystal": {"coordination": 6.7, "bond_A": 2.128, "bader_charge_e": 2.66, "anions": ["4 O on 3 cations at 2.09 Å, -1.32 e", "4 O on 4 cations at 2.19 Å, -1.35 e"]}, "layers_of_cations_from_the_top": {"coordination": [5.8, 6.7, 6.7, 6.7, 5.8], "bond_A": [2.104, 2.121, 2.12, 2.121, 2.104], "bader_charge_e": [2.63, 2.66, 2.66, 2.66, 2.63]}, "spacings_between_them_A": [3.162, 3.149, 3.15, 3.162], "their_changes_from_the_crystal's_percent": [3.8, 3.4, 3.4, 3.8], "each_face's_anions_and_any_foreign_ones_inside": {"top": ["1 O on 2 cations at 1.98 Å, -1.22 e", "4 O on 3 cations at 2.13 Å, -1.33 e", "2 O on 4 cations at 2.19 Å, -1.35 e"], "bottom": ["1 O on 2 cations at 1.98 Å, -1.22 e", "4 O on 3 cations at 2.13 Å, -1.33 e", "2 O on 4 cations at 2.19 Å, -1.35 e"]}, "cell_A": [[6.811, 0.0, 0.0], [3.406, 6.378, 0.0], [0.0, 0.0, 29.1]], "fractional_positions": {"O": "0.6415 0.3388 0.7591; 0.0254 0.4640 0.7442; 0.5592 0.9741 0.7410; 0.2585 0.6377 0.7245; 0.9952 0.0052 0.7211; 0.6677 0.6500 0.6916; 0.2229 0.1736 0.6852; 0.5861 0.2876 0.6739; 0.9541 0.7236 0.6513; 0.3185 0.8279 0.6389; 0.8749 0.3493 0.6316; 0.5582 0.9966 0.6133; 0.2844 0.3778 0.6027; 0.9658 0.0226 0.5847; 0.5225 0.5485 0.5786; 0.8919 0.6586 0.5662; 0.2552 0.0831 0.5424; 0.6189 0.1991 0.5296; 0.1795 0.7197 0.5232; 0.8581 0.3685 0.5054; 0.5861 0.7453 0.4946; 0.2647 0.3940 0.4768; 0.8254 0.9147 0.4704; 0.1890 0.0307 0.4576; 0.5524 0.4550 0.4338; 0.9218 0.5652 0.4214; 0.4785 0.0911 0.4153; 0.1598 0.7360 0.3974; 0.8861 0.1171 0.3867; 0.5693 0.7643 0.3684; 0.1258 0.2858 0.3611; 0.4901 0.3900 0.3487; 0.8583 0.8257 0.3261; 0.2214 0.9399 0.3148; 0.7766 0.4635 0.3084; 0.4491 0.1083 0.2789; 0.1858 0.4757 0.2755; 0.8852 0.1394 0.2590; 0.4190 0.6495 0.2558; 0.8028 0.7747 0.2409", "Hf": "0.3954 0.3132 0.7284; 0.9048 0.7634 0.7187; 0.8522 0.3226 0.7108; 0.3437 0.8694 0.7095; 0.6853 0.6814 0.6195; 0.2016 0.1426 0.6117; 0.6388 0.2358 0.6055; 0.1622 0.6897 0.5963; 0.9839 0.0551 0.5112; 0.5063 0.5065 0.5025; 0.9380 0.6072 0.4975; 0.4603 0.0587 0.4888; 0.2821 0.4240 0.4037; 0.8055 0.8779 0.3945; 0.2427 0.9711 0.3883; 0.7590 0.4323 0.3805; 0.1007 0.2441 0.2905; 0.5921 0.7909 0.2891; 0.5396 0.3501 0.2813; 0.0489 0.8003 0.2716"}}, "notes_on_the_results": {"doubts": ["This film has left the phase that it was cut from, so its values are those of what it became, and its energy for each area isn't that phase's surface energy. "]}, "run_times": ["a crystal's r²SCAN+rVV10 relaxation in VASP, with steps from PET-MAD, 6 runs (12 atoms): 264 to 519 s each on 8 vCPUs (AMD EPYC).", "a search of the faces with the learned potential PET-MAD, 2 runs (60 atoms): 434 to 1,068 s each on 16 vCPUs (AMD EPYC).", "a film's r²SCAN+rVV10 relaxation in VASP, with steps from PET-MAD, 7 runs (60 atoms): 771 to 5,672 s each on 16 vCPUs (AMD EPYC, Intel Xeon).", "relaxations with the learned potential PET-MAD (60 atoms): 72 s on 8 vCPUs (AMD EPYC).", "a film's single points in VASP, in r²SCAN+rVV10, r²SCAN, PBEsol and the LDA, with Bader's charges by critic2 (60 atoms): 1,109 s on 16 vCPUs (AMD EPYC).", "a film's one-shot HSE06 single point in VASP, after one in r²SCAN+rVV10 (60 atoms): 1,177 s on 16 vCPUs (Intel Xeon).", "a crystal's single points in VASP, in r²SCAN+rVV10, r²SCAN, PBEsol and the LDA, with Bader's charges by critic2, 2 runs (12 atoms): 158 to 302 s each on 8 vCPUs (AMD EPYC, Intel Xeon).", "a crystal's one-shot HSE06 single point in VASP, after one in r²SCAN+rVV10, 3 runs (12 atoms): 135 to 183 s each on 8 vCPUs (AMD EPYC).", "a crystal's r²SCAN+rVV10 relaxation in VASP, with steps from PET-MAD, 3 runs (12 to 24 atoms): 415 to 482 s each on 16 vCPUs (AMD EPYC).", "a crystal's single points in VASP, in r²SCAN+rVV10, r²SCAN, PBEsol and the LDA, with Bader's charges by critic2 (12 atoms): 176 s on 16 vCPUs (AMD EPYC)."]}